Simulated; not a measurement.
{"series": "Capture at the (+1/0) level of Be_C in diamond, alone and with a neighbouring defect", "what_changes": "the neighbour", "about": "These values are gathered from the members' own records, and the series may have further members that aren't given here. A pair of members is compared in the methods that have both. The methods disagree on it if two put it in opposite orders, each by more than any stated margin, and it's otherwise too close to tell if one is within that margin. Signs are counted likewise. A percentage is null where the mean size is within the margin. Agreement between methods doesn't show that they're right.", "quantities": [{"quantity": "the level above the valence band, in eV", "methods_and_checks": ["DFT, in supercells of 120 to 224 sites, with the screened hybrid HSE06, r²SCAN with 1/ε∞ of exact exchange (DD-r²SCAN), the middle-range hybrid HISS and plain r²SCAN. Each has its own band edges and its own curves, along the line between the two charges' minima. A small v is a vacancy. HSE06's levels passed their lab check, missing 55 measured ones, mostly in Si, Ge and GaN, by 0.13 eV on average (10% of the gap), while HISS's and r²SCAN's failed it. HSE06's differences within a host missed by 0.14 eV, nearly their own mean size, its only three in oxides were about 0.4 eV too shallow, and no gate oxide or silicon nitride was checked."], "members": [{"member": "Be_C", "note": "Its own record has further notes. It's outside the gap in r²SCAN.", "HSE06": 0.1, "r²SCAN": -0.14}, {"member": "Be_C–v_C", "note": "It's outside the gap in r²SCAN.", "HSE06": 0.05, "DD-r²SCAN": 0.12, "HISS": 0.2}, {"member": "Be_C–Be_C", "note": "It's outside the gap in r²SCAN.", "DD-r²SCAN": 0.25, "HISS": 0.28, "r²SCAN": -0.03}, {"member": "Be_C–C_i", "note": "+1 is never the stable charge if another defect of the same atoms counts at +2 and 0. Its own record has further notes. In Be_C–C_i(+1), Be has left its site. In Be_C–C_i(0), Be has left its site.", "HSE06": 2.8, "DD-r²SCAN": 3.0, "HISS": 3.16, "r²SCAN": 2.36}, {"member": "Be_C–N_C", "note": "It's outside the gap in r²SCAN.", "HSE06": 0.2, "DD-r²SCAN": 0.32, "HISS": 0.35, "r²SCAN": -0.07}, {"member": "Be_C–O_C", "HSE06": 0.38, "DD-r²SCAN": 0.52, "HISS": 0.59, "r²SCAN": 0.09}, {"member": "Be_C–Mg_C", "HSE06": 0.39, "DD-r²SCAN": 0.49, "HISS": 0.6, "r²SCAN": 0.11}, {"member": "Al_C–Be_C", "HSE06": 0.54, "DD-r²SCAN": 0.66, "HISS": 0.74}, {"member": "As_C–Be_C", "HSE06": 1.61, "DD-r²SCAN": 1.65, "HISS": 1.82, "r²SCAN": 1.11}, {"member": "Be_C–Sn_C", "note": "Its own record has further notes. In Be_C–Sn_C(+1), Be has left its site.", "HSE06": 0.45, "DD-r²SCAN": 0.58, "HISS": 0.58}]}, {"quantity": "the mean of the two charges' relaxation energies, in eV", "methods_and_checks": ["DFT, in supercells of 120 to 224 sites, with the screened hybrid HSE06, r²SCAN with 1/ε∞ of exact exchange (DD-r²SCAN), the middle-range hybrid HISS and plain r²SCAN. Each has its own band edges and its own curves, along the line between the two charges' minima. A small v is a vacancy. These missed their lab check: 20 in HSE06, mostly in GaN, were too large by 0.17 eV on average (53% of their mean), as an offset and not a factor, though changes within a host were good to 28%."], "members": [{"member": "Be_C", "note": "Its own record has further notes.", "DD-r²SCAN": 0.27, "HISS": 0.32}, {"member": "Be_C–v_C", "HSE06": 0.17, "DD-r²SCAN": 0.17, "HISS": 0.23}, {"member": "Be_C–Be_C", "DD-r²SCAN": 0.18, "HISS": 0.29, "r²SCAN": 0.07}, {"member": "Be_C–C_i", "note": "+1 is never the stable charge if another defect of the same atoms counts at +2 and 0. Its own record has further notes. In Be_C–C_i(+1), Be has left its site. In Be_C–C_i(0), Be has left its site.", "HSE06": 0.67, "DD-r²SCAN": 0.68, "HISS": 0.77, "r²SCAN": 0.6}, {"member": "Be_C–N_C", "note": "r²SCAN's rests on an extended curve.", "HSE06": 0.28, "DD-r²SCAN": 0.29}, {"member": "Be_C–O_C", "HSE06": 0.31, "DD-r²SCAN": 0.33, "HISS": 0.41, "r²SCAN": 0.2}, {"member": "Be_C–Mg_C", "HSE06": 0.12, "DD-r²SCAN": 0.12, "HISS": 0.14, "r²SCAN": 0.09}, {"member": "Al_C–Be_C", "note": "r²SCAN's rests on an extended curve.", "DD-r²SCAN": 0.28, "HISS": 0.36}, {"member": "As_C–Be_C", "HSE06": 0.71, "DD-r²SCAN": 0.7, "HISS": 0.78, "r²SCAN": 0.61}, {"member": "Be_C–Sn_C", "note": "Its own record has further notes. In Be_C–Sn_C(+1), Be has left its site. r²SCAN's rests on an extended curve.", "HSE06": 0.17, "DD-r²SCAN": 0.18, "HISS": 0.23, "r²SCAN": 0.09}]}, {"quantity": "the classical barrier to capturing a hole, in eV, where the level is in the gap and the curves give one under 2.5", "methods_and_checks": ["DFT, in supercells of 120 to 224 sites, with the screened hybrid HSE06, r²SCAN with 1/ε∞ of exact exchange (DD-r²SCAN), the middle-range hybrid HISS and plain r²SCAN. Each has its own band edges and its own curves, along the line between the two charges' minima. A small v is a vacancy. These missed their lab check: half of 16 in HSE06 were 0.12 to 2.3 eV where the measured activation energy is under 0.09, so a high one doesn't show that the real capture is slow."], "members": [{"member": "Be_C", "note": "Its own record has further notes.", "HSE06": 0.02, "DD-r²SCAN": 0.0, "HISS": 0.0}, {"member": "Be_C–v_C", "HSE06": 0.02, "DD-r²SCAN": 0.0, "HISS": 0.0}, {"member": "Be_C–Be_C", "note": "DD-r²SCAN's rests on an extended curve.", "HSE06": 0.0, "DD-r²SCAN": 0.01, "HISS": 0.0}, {"member": "Be_C–C_i", "note": "+1 is never the stable charge if another defect of the same atoms counts at +2 and 0. Its own record has further notes. In Be_C–C_i(+1), Be has left its site. In Be_C–C_i(0), Be has left its site. HSE06's is over 2.5."}, {"member": "Be_C–N_C", "note": "DD-r²SCAN's rests on an extended curve.", "HSE06": 0.0, "DD-r²SCAN": 0.0, "HISS": 0.0}, {"member": "Be_C–O_C", "note": "HSE06's, DD-r²SCAN's and HISS's rest on an extended curve.", "HSE06": 0.01, "DD-r²SCAN": 0.06, "HISS": 0.04, "r²SCAN": 0.01}, {"member": "Be_C–Mg_C", "note": "r²SCAN's rests on an extended curve.", "r²SCAN": 0.0}, {"member": "Al_C–Be_C", "note": "DD-r²SCAN's and HISS's rest on an extended curve.", "r²SCAN": 0.0}, {"member": "As_C–Be_C", "note": "DD-r²SCAN's and r²SCAN's rest on an extended curve."}, {"member": "Be_C–Sn_C", "note": "Its own record has further notes. In Be_C–Sn_C(+1), Be has left its site. HSE06's, DD-r²SCAN's, HISS's and r²SCAN's rest on an extended curve.", "r²SCAN": 0.05}]}]}